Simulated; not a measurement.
{"reaction": "AlH2I → AlH2 + I", "what": "Loss of I from dihydridoiodoaluminium as a radical, in the gas", "about": "Each species is calculated as one uncharged molecule in vacuum, in its lowest form found, whatever its form in a real solid, liquid or vapour. Molecules are chosen to fill series, and some have never been made.", "series": ["Loss of I from MH2I as a radical, in the gas", "Loss of X from AlH2X as a radical, in the gas", "Loss of I from AlIZ2 as a radical, in the gas", "Loss of I from AlIₙH₃₋ₙ as a radical, in the gas"], "method": {"program": "The DFT code, in Gaussian basis sets, with all electrons and scalar relativity (X2C).", "structures": "Shapes, conformers and spins were searched with the learned potential OrbMol-v2. The lowest few of each spin were then relaxed in PBE0-D3(BJ), which also gave the harmonic vibrations. That used x2c-TZVPPall on C and H, and the energies' basis on other atoms.", "energies": "Single points on those structures, each with a search for lower electronic states, in x2c-TZVPPall (quadruple zeta from K on) with added diffuse functions, and with no counterpoise correction. Open shells are unrestricted, and so is a singlet where that lowers it. Each species has the spin that is lowest in ωB97M-V, which is the main method. ωB97M(2) is a double hybrid.", "CCSD(T)": "On restricted Hartree–Fock orbitals, in x2c-TZVPPall, plus MP2's change on going to x2c-QZVPPall with added diffuse functions. Hf to Hg instead have cc-pwCVTZ-PP and cc-pwCVQZ-PP, with core potentials. The valence is correlated, with any shells just under it, and the rest is frozen. It isn't extrapolated to a complete basis.", "thermal_terms": "An ideal gas at 1 bar, of rigid rotors with PBE0-D3(BJ)'s unscaled harmonic vibrations. The entropy of modes under about 100 cm⁻¹ is damped by Grimme's formula. Only one conformer counts, so entropies and free energies of floppy molecules are rough. All the methods share these terms, and the spin–orbit shift.", "charges_and_bond_orders": "Intrinsic charges and spin populations come from the DFT code's own form of intrinsic atomic orbitals, and bond orders are Wiberg–Mayer indices in similar orbitals.", "spin_orbit_coupling": "Its shift is that of self-consistent two-component PBE0, in a triple-zeta basis with spin–orbit core potentials on heavy atoms. A light degenerate radical has its first-order lowering instead, and a free F, Cl or Br atom has its hydride's shift plus that lowering (an atom's from the DFT code's built-in PBE atom)."}, "check_against_measurements": "This reaction counts as unchecked, as the check had too few cases like it. On 36 measured main-group bond enthalpies (nearly all to H, halogens or alkyls, and none of them to Ga or In), ωB97M-V is off by a mean of 10 kJ/mol (3.1%), and passes the marks that were set beforehand.", "check_of_the_search": "Of 139 random reactions that were searched again, with 2.5 times the effort and other random starts, 0 of 263 species and 2 of 32 saddles came out over 4 kJ/mol lower. The largest fall in a barrier was 41 kJ/mol (13%). The reaction enthalpies moved by a mean of 0.1 kJ/mol (0.04%). That leaves out 1 whose repeat hadn't ended.", "products_less_reactants": {"enthalpy_at_298_K_kJ_per_mol": {"ωB97M-V": 348.7, "PBE0-D3(BJ)": 344.0, "r²SCAN-D4": 342.7, "ωB97M(2)": 354.8, "CCSD(T)": 351.8}, "agreement": "The 5 values agree on its sign. They span 12 kJ/mol, or 3% of ωB97M-V's.", "its_parts_kJ_per_mol": {"ωB97M-V electronic energy": 386.3, "spin–orbit shift": -32.0, "PBE0-D3(BJ) zero-point energy": -9.7, "heating to 298 K": 4.1}, "PBE0-D3(BJ)_entropy_at_298_K_J_per_mol_K": 121, "ωB97M-V_Gibbs_energy_at_1_bar_kJ_per_mol": {"298 K": 313, "500 K": 288, "700 K": 264}, "D3(BJ)_dispersion's_part_of_PBE0's_value_kJ_per_mol": 4.1}, "the_broken_bond_in_PBE0-D3(BJ)": {"ligand": "I", "distances_Å": {"Al–I": 2.473}, "bond_order": 1.15, "relaxed_force_constant_N_per_m": 170, "ligand's_intrinsic_charge_e": -0.21, "ligand's_Bader_charge_e": -0.76, "electronic_energy_to_part_the_unrelaxed_fragments_kJ_per_mol": 383, "their_relaxation_afterwards_kJ_per_mol": {"the rest": -2, "the ligand": 0}}, "ceilings_on_the_rate": {"method": "A rough ceiling, as no path was searched: the equilibrium constant, times the rate at which the two products would rejoin if every collision of hard spheres 5 Å across did so, and at most kT/h. A barrier to rejoining, a change of spin or the need to line up makes the real rate lower, perhaps by powers of ten. It's the forward rate alone, in the high-pressure limit, so a small molecule at a reactor's pressure can be far slower, and a surface far faster. The rates aren't checked against measurements, and an error of 10 kJ/mol changes one 8-fold at 300 °C. The methods share their entropies, whose error can be tenfold too, and isn't in the spread.", "200 °C": {"log10_of_the_rate_per_s": {"ωB97M-V": -22.3, "PBE0-D3(BJ)": -21.7, "r²SCAN-D4": -21.6, "ωB97M(2)": -22.9, "CCSD(T)": -22.6}, "spread_across_methods_in_powers_of_ten": 1.3, "in_ωB97M-V": {"set_by": "the products' parting", "ΔH_kJ_per_mol": 349, "log10_of_the_prefactor_of_exp(−ΔH/RT)_per_s": 16.3}}, "300 °C": {"log10_of_the_rate_per_s": {"ωB97M-V": -15.6, "PBE0-D3(BJ)": -15.1, "r²SCAN-D4": -15.0, "ωB97M(2)": -16.1, "CCSD(T)": -15.9}, "spread_across_methods_in_powers_of_ten": 1.1, "in_ωB97M-V": {"set_by": "the products' parting", "ΔH_kJ_per_mol": 349, "log10_of_the_prefactor_of_exp(−ΔH/RT)_per_s": 16.2}}, "400 °C": {"log10_of_the_rate_per_s": {"ωB97M-V": -10.9, "PBE0-D3(BJ)": -10.5, "r²SCAN-D4": -10.4, "ωB97M(2)": -11.4, "CCSD(T)": -11.1}, "spread_across_methods_in_powers_of_ten": 0.9, "in_ωB97M-V": {"set_by": "the products' parting", "ΔH_kJ_per_mol": 349, "log10_of_the_prefactor_of_exp(−ΔH/RT)_per_s": 16.2}}}, "species": [{"species": "AlH2I", "name": "dihydridoiodoaluminium", "formula": "H2AlI", "spin": "singlet", "starts_relaxed": {"by the learned potential": 16, "by DFT, until clearly higher": 3}, "in_PBE0-D3(BJ)": {"bonds_to_the_centre": [{"ligand": "H", "count": 2, "distances_Å": {"Al–H": 1.575}, "bond_order": 0.9, "relaxed_force_constant_N_per_m": 219, "ligand's_intrinsic_charge_e": -0.22}, {"ligand": "I", "count": 1, "distances_Å": {"Al–I": 2.473}, "bond_order": 1.15, "relaxed_force_constant_N_per_m": 170, "ligand's_intrinsic_charge_e": -0.21}], "angles_degrees": {"H–Al–H": [125], "H–Al–I": [118]}, "centre's_charge_e": {"intrinsic": 0.65, "Bader": 2.2}, "dipole_moment_D": 1.02, "highest_filled_level_eV": -7.69, "orbital_gap_eV": 5.8, "zero_point_energy_kJ_per_mol": 36.2, "entropy_at_298_K_J_per_mol_K": 273, "strongest_harmonic_infrared_bands_[cm⁻¹,km/mol]": [[352, 35], [574, 148], [760, 349], [1946, 117], [1966, 181]], "atoms_Å": "Al 0.000 0.000 0.000; H 0.406 -1.007 -1.140; H -0.038 1.566 -0.163; I -0.622 -0.942 2.200"}}, {"species": "AlH2", "name": "aluminium dihydride", "formula": "H2Al", "spin": "doublet", "⟨S²⟩_in_ωB97M-V": 0.751, "starts_relaxed": {"by the learned potential": 8, "by DFT, until clearly higher": 3}, "in_PBE0-D3(BJ)": {"bonds_to_the_centre": [{"ligand": "H", "count": 2, "distances_Å": {"Al–H": 1.601}, "bond_order": 0.94, "relaxed_force_constant_N_per_m": 193, "ligand's_intrinsic_charge_e": -0.22}], "angles_degrees": {"H–Al–H": [118]}, "centre's_charge_e": {"intrinsic": 0.43, "Bader": 1.45}, "centre's_intrinsic_spin_population": 0.88, "dipole_moment_D": 0.42, "highest_filled_level_eV": -5.61, "orbital_gap_eV": 3.4, "zero_point_energy_kJ_per_mol": 26.5, "entropy_at_298_K_J_per_mol_K": 214, "strongest_harmonic_infrared_bands_[cm⁻¹,km/mol]": [[760, 200], [1815, 93], [1857, 324]], "atoms_Å": "Al 0.000 0.000 0.000; H -0.313 0.909 1.281; H 1.532 -0.259 -0.386"}}, {"species": "I", "name": "iodine atom", "formula": "I", "smiles": "[I]", "spin": "doublet", "⟨S²⟩_in_ωB97M-V": 0.753}], "run_times": ["search over shapes, conformers and spins, with the learned potential OrbMol-v2, 2 runs (3 to 4 atoms): 13 to 14 s each on 4 vCPUs (AMD EPYC).", "PBE0-D3(BJ) relaxations and vibrations, in the DFT code, 3 runs (1 to 4 atoms): 6 to 91 s each on 4 vCPUs (AMD EPYC).", "single points in four functionals, with PBE0's charges and bond orders, in the DFT code, 3 runs (1 to 4 atoms): 7 to 34 s each on 4 vCPUs (AMD EPYC).", "PBE0 single points without and with spin–orbit coupling, in the DFT code, 3 runs (1 to 4 atoms): 4 to 13 s each on 4 vCPUs (AMD EPYC).", "CCSD(T) in a triple-zeta basis, and MP2 in a quadruple-zeta one, in the DFT code, 3 runs (1 to 4 atoms): 5 to 12 s each on 4 vCPUs (AMD EPYC).", "PBE0-D3(BJ) single points of the two unrelaxed fragments, in the DFT code (3 atoms): 7 s on 4 vCPUs (AMD EPYC)."]}